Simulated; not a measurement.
{"material": "amorphous SiO₂/largely crystalline HfO₂ with an oxide layer of 75% Te and 25% Ga", "family": "dipole layers between amorphous silica and largely crystalline hafnia", "design": {"dopant": "Ga", "codopant": "Te", "share": 75}, "added_cations_1e14_per_cm2": {"Ga": 1.81, "Te": 5.44}, "method": "Learned potentials made this structure. NEP89 quenched the two films, and PET-MAD relaxed them, and then, with every mass set to 25 u, melted the middle of the stack at 5000 K, held it at 3200 K for 4.5 ps, cooled it to 1400 K in 9 ps and then to 100 K, and relaxed it. r²SCAN at 500 eV (PAW, Γ point, dipole correction) then relaxed it for up to 12 steps, towards 0.12 eV/Å. Atoms tagged 0 stayed where the potentials put them, and those tagged 2 moved as one body. The undoped stacks' and crystalline oxides' values were calculated beforehand in the DFT code, with the same PAW files. A threshold shift is the vacuum step of a blank, which is the same stack with a layer of HfO₂, less this stack's.", "check_against_measurements": "This method missed its check: for six elements, differences between mean shifts were 0.32 V off, where 0.25 was allowed and predicting no change gives 0.44. That supports a large change's direction, and not its size. The other quantities are unchecked. No measured shift was compared for Ga. No measured shift was compared for Te.", "limits": "There is no silicon channel, gate metal or fixed charge, and the layer was put at the interface by hand. The potentials have no explicit long-range electrostatics. PET-MAD's energies favour large dipoles more than r²SCAN's do, so it probably exaggerates differences between layers. The slab's free faces can set its gap. The melt's height is fixed by an assumed volume for each oxide, which the added thickness mostly repeats.", "note": "This is one small glass. Its step scatters from glass to glass by 0.6 to 1.2 V, depending on the layer, so only the mean of many is a prediction. A state's shares are as the DFT code divides it among the atoms, and another division would give other shares.", "zero_of_the_shifts": "The blank only adds HfO₂ to HfO₂, which should shift nothing, yet its vacuum step lies 0.26 ± 0.05 V from that of the stack with no layer, for an unknown cause. So the zero of these shifts is unsure by about that much, and those from the blank were mostly more negative than the measured ones.", "threshold_shift_of_all_cells_V": {"mean": -0.64, "standard_error": 0.068, "cells": 127, "mean_from_the_stack_with_no_layer": -0.374}, "r2SCAN": {"vacuum_step_hafnia_less_silica_eV": -0.397, "slab_gap_eV": 3.855, "highest_filled_state_shares": {"O": 0.77, "Si": 0.01, "Hf": 0.01, "Te": 0.2, "Ga": 0.0}, "lowest_empty_state_shares": {"O": 0.45, "Si": 0.04, "Hf": 0.01, "Te": 0.5, "Ga": 0.0}, "threshold_shift_V": -1.02, "largest_force_left_eV_per_angstrom": 0.062, "dopants": {"Ga": {"effective_coordination_number": 3.89, "oxygen_bond_angstrom": 1.839, "share_of_its_oxygens_on_Si": 0.25, "share_of_its_oxygens_on_Hf": 0.62}, "Te": {"effective_coordination_number": 3.62, "oxygen_bond_angstrom": 1.96, "share_of_its_oxygens_on_Si": 0.55, "share_of_its_oxygens_on_Hf": 0.25}}, "Si_O_Si_bridges": 41, "oxygens_on_one_Si": 14, "O_O_bonds": 0}, "structure_from_the_learned_potentials": {"cell_angstrom": [10.5, 10.5, 30.0], "elements": "O O O O O O Si O O O O O Si Si O O Si O O Si O O Si Si O O O Si O Si Si O O O O O Si O O O Si O O Si Si Si O Si Si Si Si Si O O Si Si O O O O O Si O O Si O O O O O O O Hf O Hf Hf O Hf Hf Hf O Hf O O O O O O O Hf Hf O Hf Hf O O O O Hf O O O Hf O O O O Hf O O O O O Hf O O O Hf Hf Hf O Hf O O O Hf Hf O O O O O O O O O O Hf Hf O O O Hf O Te O O O O O Te Te Te O O Ga O O O O O O O Te Ga O Te", "tags": "11011101000011110100001111110101011001101010001011111001111110011000000121112121222212212121211121221121211211122111211112222122112212222121112211111111111111111111111", "positions_angstrom": [[10.409, 1.583, 19.059], [3.006, 9.96, 13.477], [5.738, 10.232, 6.481], [7.353, 4.329, 13.999], [3.568, 6.696, 13.756], [4.904, 2.176, 10.005], [6.43, 6.566, 7.709], [0.244, 7.408, 12.36], [1.25, 0.537, 7.594], [0.655, 1.933, 5.474], [3.642, 8.702, 6.919], [6.142, 5.999, 9.231], [5.936, 1.178, 13.397], [5.217, 6.94, 10.221], [10.045, 1.387, 9.301], [6.344, 0.054, 10.383], [0.728, 7.141, 8.11], [2.272, 2.011, 9.555], [9.621, 7.134, 5.563], [8.644, 1.46, 8.448], [10.139, 5.967, 7.867], [3.02, 0.403, 5.801], [3.584, 5.687, 12.472], [0.57, 3.707, 14.327], [8.273, 9.455, 11.876], [1.93, 2.903, 13.979], [2.447, 8.422, 11.437], [4.613, 7.07, 14.94], [0.461, 9.756, 5.368], [6.687, 9.489, 11.573], [0.999, 1.764, 8.63], [4.757, 5.981, 11.414], [2.16, 6.698, 7.458], [0.875, 7.251, 9.722], [6.537, 2.006, 12.063], [4.944, 6.432, 6.995], [1.363, 0.512, 5.977], [7.603, 2.246, 9.521], [1.602, 8.814, 15.413], [7.773, 0.113, 8.222], [3.656, 1.17, 9.719], [8.379, 9.39, 6.052], [3.875, 3.409, 15.668], [7.14, 9.61, 7.109], [4.124, 10.233, 6.858], [3.674, 7.267, 7.63], [9.596, 9.142, 14.206], [10.28, 2.947, 6.458], [1.412, 7.208, 11.238], [10.011, 6.29, 13.256], [2.358, 9.92, 12.007], [3.551, 3.095, 14.137], [1.892, 5.517, 17.156], [0.056, 8.493, 7.514], [9.87, 8.713, 6.062], [6.382, 1.655, 10.437], [0.786, 10.392, 12.012], [2.206, 5.839, 11.617], [9.134, 5.497, 12.116], [0.275, 3.71, 15.906], [3.908, 4.217, 13.03], [9.252, 5.818, 6.511], [8.962, 2.128, 6.996], [6.027, 8.13, 10.971], [9.71, 4.044, 17.063], [9.746, 4.379, 5.867], [3.961, 7.389, 9.225], [6.796, 8.162, 7.772], [7.65, 5.815, 6.916], [4.055, 0.388, 8.352], [0.745, 3.134, 7.774], [3.331, 0.263, 11.017], [5.197, 6.667, 23.102], [8.638, 1.672, 20.924], [5.06, 0.328, 19.221], [8.608, 5.677, 19.228], [5.196, 2.783, 24.575], [6.931, 8.279, 20.536], [3.447, 4.079, 24.205], [1.663, 0.338, 19.145], [1.697, 2.784, 24.577], [6.948, 9.33, 24.202], [10.447, 0.3, 22.816], [6.947, 2.83, 22.62], [5.503, 0.215, 17.052], [5.199, 8.036, 24.573], [5.197, 10.476, 24.627], [8.134, 0.379, 16.957], [3.445, 2.829, 22.62], [1.659, 5.761, 19.068], [3.447, 9.33, 24.202], [8.654, 9.461, 20.785], [6.945, 4.08, 24.205], [10.476, 3.001, 20.454], [5.18, 9.428, 20.706], [3.414, 1.605, 18.978], [3.447, 0.302, 22.813], [4.46, 1.778, 13.75], [8.695, 6.666, 23.103], [10.45, 8.08, 22.616], [6.956, 9.584, 18.905], [6.903, 4.426, 18.942], [10.447, 9.327, 24.204], [3.89, 4.28, 18.603], [3.448, 5.552, 22.816], [10.309, 4.182, 18.601], [5.209, 1.664, 20.88], [1.696, 6.666, 23.1], [1.708, 1.699, 20.927], [10.323, 9.609, 18.906], [7.638, 7.993, 16.367], [8.697, 8.035, 24.574], [8.696, 10.476, 24.632], [6.946, 3.059, 20.48], [4.669, 6.071, 16.215], [3.48, 6.801, 19.115], [10.448, 2.827, 22.623], [8.723, 0.354, 19.312], [10.428, 8.282, 20.502], [3.466, 3.011, 20.412], [6.966, 1.31, 14.646], [5.198, 1.416, 23.102], [3.448, 8.079, 22.618], [1.697, 5.225, 24.628], [5.196, 5.226, 24.629], [5.247, 5.634, 19.397], [1.697, 1.416, 23.104], [8.698, 2.785, 24.578], [6.91, 6.903, 19.014], [5.17, 4.201, 20.817], [8.693, 5.225, 24.631], [6.946, 5.552, 22.815], [1.679, 6.956, 20.954], [6.95, 8.08, 22.617], [1.696, 8.034, 24.572], [6.949, 0.304, 22.815], [1.698, 10.475, 24.63], [3.395, 8.289, 20.496], [10.446, 4.08, 24.207], [9.848, 3.047, 13.43], [5.232, 6.922, 20.999], [10.414, 6.812, 19.069], [8.699, 1.417, 23.106], [10.445, 5.552, 22.817], [0.029, 9.85, 16.036], [8.627, 2.851, 16.918], [8.996, 6.721, 14.445], [1.493, 0.251, 17.078], [0.62, 5.272, 13.874], [6.916, 1.681, 18.904], [9.629, 0.086, 13.047], [6.934, 1.902, 16.68], [7.455, 6.288, 15.481], [0.243, 0.772, 14.78], [8.941, 5.486, 17.076], [6.852, 9.432, 17.028], [1.653, 9.448, 20.663], [8.756, 4.194, 20.65], [6.116, 7.107, 14.284], [5.898, 10.121, 12.898], [1.727, 4.174, 20.35], [8.651, 6.925, 20.939], [3.43, 9.61, 18.886], [8.305, 3.828, 12.524], [3.473, 4.756, 16.801], [4.326, 8.58, 15.531], [3.091, 10.027, 15.385]]}, "structure_after_r2SCAN": {"cell_angstrom": [10.5, 10.5, 30.0], "elements": "O O O O O O Si O O O O O Si Si O O Si O O Si O O Si Si O O O Si O Si Si O O O O O Si O O O Si O O Si Si Si O Si Si Si Si Si O O Si Si O O O O O Si O O Si O O O O O O O Hf O Hf Hf O Hf Hf Hf O Hf O O O O O O O Hf Hf O Hf Hf O O O O Hf O O O Hf O O O O Hf O O O O O Hf O O O Hf Hf Hf O Hf O O O Hf Hf O O O O O O O O O O Hf Hf O O O Hf O Te O O O O O Te Te Te O O Ga O O O O O O O Te Ga O Te", "tags": "11011101000011110100001111110101011001101010001011111001111110011000000121112121222212212121211121221121211211122111211112222122112212222121112211111111111111111111111", "positions_angstrom": [[10.314, 1.412, 18.71], [2.978, 9.971, 13.412], [5.738, 10.232, 6.481], [7.43, 4.288, 13.687], [3.497, 6.389, 13.719], [4.875, 2.203, 9.967], [6.43, 6.566, 7.709], [0.356, 7.328, 12.327], [1.25, 0.537, 7.594], [0.655, 1.933, 5.474], [3.642, 8.702, 6.919], [6.142, 5.999, 9.231], [5.987, 1.101, 13.244], [5.21, 6.922, 10.206], [10.039, 1.396, 9.302], [6.274, 0.049, 10.255], [0.728, 7.141, 8.11], [2.262, 2.008, 9.56], [9.621, 7.134, 5.563], [8.644, 1.46, 8.448], [10.139, 5.967, 7.867], [3.02, 0.403, 5.801], [3.579, 5.52, 12.345], [0.556, 3.494, 14.049], [8.337, 9.421, 11.526], [1.905, 2.684, 13.664], [2.576, 8.316, 11.434], [4.57, 6.852, 14.847], [0.461, 9.756, 5.368], [6.735, 9.466, 11.394], [0.999, 1.764, 8.63], [4.795, 5.958, 11.401], [2.16, 6.698, 7.458], [0.894, 7.289, 9.703], [6.593, 1.958, 11.944], [4.944, 6.432, 6.995], [1.363, 0.512, 5.977], [7.568, 2.266, 9.438], [1.514, 8.652, 15.132], [7.773, 0.113, 8.222], [3.647, 1.168, 9.708], [8.379, 9.39, 6.052], [3.795, 3.255, 15.39], [7.14, 9.61, 7.109], [4.124, 10.233, 6.858], [3.674, 7.267, 7.63], [9.456, 9.078, 13.904], [10.28, 2.947, 6.458], [1.494, 7.149, 11.186], [10.068, 6.159, 13.092], [2.384, 9.837, 11.931], [3.516, 2.902, 13.865], [1.773, 5.354, 16.819], [0.056, 8.493, 7.514], [9.87, 8.713, 6.062], [6.352, 1.647, 10.339], [0.8, 10.232, 11.797], [2.24, 5.73, 11.443], [9.261, 5.431, 11.861], [0.257, 3.425, 15.625], [3.885, 3.996, 12.735], [9.252, 5.818, 6.511], [8.962, 2.128, 6.996], [6.048, 8.11, 10.877], [9.686, 3.863, 16.744], [9.746, 4.379, 5.867], [3.961, 7.389, 9.225], [6.796, 8.162, 7.772], [7.65, 5.815, 6.916], [4.055, 0.388, 8.352], [0.745, 3.134, 7.774], [3.348, 0.208, 10.96], [5.086, 6.493, 22.742], [8.546, 1.505, 20.576], [4.968, 0.156, 18.885], [8.514, 5.502, 18.885], [5.085, 2.609, 24.215], [6.832, 8.097, 20.18], [3.335, 3.905, 23.845], [1.57, 0.172, 18.839], [1.586, 2.609, 24.218], [6.837, 9.156, 23.843], [10.336, 0.126, 22.457], [6.835, 2.655, 22.261], [5.473, 0.076, 16.712], [5.088, 7.861, 24.213], [5.085, 10.301, 24.267], [8.079, 0.261, 16.705], [3.334, 2.654, 22.26], [1.553, 5.573, 18.744], [3.336, 9.155, 23.843], [8.556, 9.28, 20.44], [6.833, 3.905, 23.845], [10.376, 2.821, 20.115], [5.077, 9.26, 20.356], [3.315, 1.429, 18.636], [3.336, 0.127, 22.454], [4.489, 1.629, 13.543], [8.584, 6.491, 22.743], [10.339, 7.906, 22.257], [6.855, 9.413, 18.576], [6.809, 4.247, 18.576], [10.336, 9.153, 23.844], [3.737, 4.089, 18.307], [3.337, 5.378, 22.456], [10.249, 4.003, 18.287], [5.104, 1.496, 20.527], [1.585, 6.491, 22.741], [1.601, 1.516, 20.573], [10.243, 9.432, 18.573], [7.677, 7.865, 16.098], [8.586, 7.86, 24.214], [8.585, 10.302, 24.272], [6.843, 2.908, 20.14], [4.67, 5.855, 16.127], [3.368, 6.626, 18.762], [10.336, 2.653, 22.263], [8.641, 0.18, 18.98], [10.331, 8.104, 20.151], [3.37, 2.845, 20.067], [7.025, 1.279, 14.465], [5.087, 1.242, 22.743], [3.337, 7.904, 22.258], [1.585, 5.051, 24.268], [5.085, 5.051, 24.27], [5.145, 5.47, 19.005], [1.585, 1.241, 22.745], [8.587, 2.61, 24.218], [6.825, 6.73, 18.646], [5.076, 4.045, 20.452], [8.582, 5.051, 24.271], [6.834, 5.377, 22.456], [1.577, 6.782, 20.595], [6.839, 7.906, 22.258], [1.585, 7.86, 24.212], [6.838, 0.129, 22.455], [1.586, 10.3, 24.271], [3.304, 8.11, 20.134], [10.334, 3.905, 23.847], [9.836, 2.915, 13.098], [5.133, 6.747, 20.62], [10.315, 6.632, 18.735], [8.588, 1.242, 22.746], [10.333, 5.377, 22.457], [-0.068, 9.678, 15.698], [8.55, 2.727, 16.608], [8.997, 6.602, 14.212], [1.392, 0.083, 16.751], [0.627, 5.082, 13.691], [6.828, 1.515, 18.595], [9.625, 0.026, 12.758], [6.869, 1.798, 16.433], [7.464, 6.16, 15.247], [0.185, 0.629, 14.488], [8.966, 5.332, 16.729], [6.824, 9.296, 16.706], [1.57, 9.272, 20.325], [8.658, 4.028, 20.298], [6.039, 6.965, 14.133], [6.025, 10.045, 12.769], [1.626, 4.0, 20.046], [8.544, 6.746, 20.58], [3.336, 9.435, 18.512], [8.355, 3.797, 12.203], [3.351, 4.575, 16.519], [4.205, 8.339, 15.425], [3.026, 9.839, 15.317]]}, "run_times": ["melt and quench of 2 cells with the learned potential PET-MAD, 64 runs (167 atoms): 2,304 to 5,700 s each on 4 vCPUs (AMD EPYC, Intel Xeon).", "r²SCAN relaxation, 128 runs (167 atoms): 124 to 1,288 s each on 16 vCPUs (AMD EPYC, Intel Xeon).", "HSE06 single point, 3 runs (167 atoms): 437 to 602 s each on 16 vCPUs (AMD EPYC)."]}